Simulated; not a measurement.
{"formula": "Bi2TeI", "space_group": "R-3m", "property": "electric field gradients and quadrupole couplings", "method": {"name": "r²SCAN+rVV10", "program": "dft", "known_error": "In our tests on 74 crystals, 83 quadrupole couplings of various elements lay typically 10% from the measured ones, and within 25% four times in five, though small ones can be far off."}, "notes": ["The gradients are for atoms at rest. Vzz is the tensor's principal value of largest size. A coupling is the size of eQVzz/h, for the isotope's tabulated quadrupole moment Q (Stone, IAEA, INDC(NDS)-0833, 2021, and for Bi arXiv:2503.19488). A site's number counts its element's sites in the structure's order. The gradients are calculated with harder PAW data than usual, which can change the gradients at elements other than Bi by about a tenth.", "Spin–orbit coupling is left out, which can move the gradients at and beside Bi, Te and I. In our tests it moved some heavy elements' by next to nothing, and Bi's in Bi₂Se₃ by over half.", "The remaining notes are on the crystal's structure and ground state.", "Without spin–orbit coupling, the gap in r²SCAN+rVV10 of a compound of Pb, Bi or Po can be far wider than the real one, as it is in PbTe and Bi₂Te₃.", "With spin–orbit coupling a gap in r²SCAN+rVV10 is usually too narrow, so it needn't be nearer the real one than the gap without."], "values": {"sites": {"Bi1": {"Vzz_1e21_V_per_m2": 2.97, "asymmetry": 0.0, "Vzz_axis": "along c", "isotope": "209Bi", "quadrupole_coupling_size_MHz": 30.3, "highest_NQR_line_MHz": 5.04}, "Bi2": {"Vzz_1e21_V_per_m2": -7.86, "asymmetry": 0.0, "Vzz_axis": "along c", "isotope": "209Bi", "quadrupole_coupling_size_MHz": 80.2, "highest_NQR_line_MHz": 13.4}, "Te": {"Vzz_1e21_V_per_m2": -5.85, "asymmetry": 0.0}, "I": {"Vzz_1e21_V_per_m2": 13.3, "asymmetry": 0.0, "isotope": "127I", "quadrupole_coupling_size_MHz": 221, "highest_NQR_line_MHz": 66.4}}}, "structure": {"cell": {"a": 4.374, "c": 55.272}, "sites": [["Bi", "6c", 0, 0, 0.0585], ["Bi", "6c", 0, 0, 0.1818], ["Te", "6c", 0, 0, 0.3055], ["I", "6c", 0, 0, 0.4296]], "relaxed_in": "r²SCAN+rVV10", "starting_structure": "a calculated one from the Materials Project"}, "ground_state": {"method": "r²SCAN+rVV10", "program": "dft", "energy_above_hull_meV_per_atom": 20, "magnetic_order": "none"}, "notes_on_the_results": {"notes": ["By Löwdin's projections, Bi1's p orbital along the axis of Vzz holds 0.84 electrons, and the two across it 0.85 each on average; Bi2's p orbital along the axis of Vzz holds 1.09 electrons, and the two across it 1.00 each on average. These counts move charge from anions to cations, so they compare only between sites with like neighbours, and to about 0.03 electron. In our tests an imbalance of under 0.2 electron followed the gradient poorly."]}, "run_times": {"this_property": ["r²SCAN+rVV10 single point with electric field gradients (8 atoms, 169 k-points, 800 eV cutoff): 53 s on 4 vCPUs (AMD EPYC).", "r²SCAN+rVV10 single point (8 atoms, 169 k-points): 29 s on 4 vCPUs (AMD EPYC).", "Together these used 5.5 vCPU-minutes."]}}